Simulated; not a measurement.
{"formula": "KMg(NH)(NH2)", "space_group": "Pnma", "property": "Bader charges", "method": {"name": "r²SCAN, with Bader's analysis of the density", "program": "our DFT code", "known_error": "In our tests on over 100 crystals, our DFT code's and VASP's mean charges of an element differed by 0.01 e in the median, and by about 0.3 e at most, in perchlorates, where our DFT code's match a calculation with all the electrons."}, "notes": ["Sites are numbered by element in the order of the structure's list, and are given only where an element's atoms differ by 0.05 e or more.", "A Bader charge is not an oxidation state: in a salt it's usually smaller, and in an alloy it also counts how the atoms share the space.", "Our own script averages the atoms' charges, and gives any maximum of the density on a bond between two like atoms of a non-metal or metalloid to those atoms.", "The remaining notes are on the crystal's structure and ground state.", "The gap in r²SCAN is typically 20 to 30% too narrow, by our tests."], "structure": {"cell": {"a": 9.433, "b": 3.649, "c": 9.788}, "sites": [["K", "4c", 0.2372, 0.25, 0.1713], ["Mg", "4c", 0.4617, 0.25, 0.896], ["N", "4c", 0.0068, 0.25, 0.8106], ["N", "4c", 0.1245, 0.25, 0.4586], ["H", "4c", 0.2328, 0.25, 0.4602], ["H", "8d", 0.0428, 0.0328, 0.8657]], "relaxed_in": "r²SCAN", "starting_structure": "a measured one, of the deuterated compound, from the Crystallography Open Database"}, "values": {"mean_charges_e": {"K": 0.81, "Mg": 1.69, "N": -1.67, "H": 0.28}, "charges_of_unlike_sites_e": {"N1": -1.45, "N2": -1.9}, "mean_basin_volumes_Å3": {"K": 20.3, "Mg": 5.5, "N": 21.4, "H": 5.2}}, "ground_state": {"method": "r²SCAN", "program": "our DFT code", "energy_above_hull_meV_per_atom": 0, "magnetic_order": "none"}, "run_times": {"this_property": ["Our DFT code, r²SCAN single point with Bader charges (28 atoms, 126 k-points): 10 s on 16 vCPUs (AMD EPYC)."]}}